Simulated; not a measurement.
{"formula": "MgO", "crystal": "MgO", "space_group": "Fm-3m", "property": "how much a point defect lowers the lattice thermal conductivity", "of": {"defect": "Ge on Mg's site", "site": "4a (0, 0, 0)", "charge": 2, "unpaired_electrons": 0, "guest's_distance_from_that_site_in_r²SCAN_Å": 0.0, "masses_amu": {"Ge": 72.6, "Mg": 24.3}, "1e20_per_cm3_as_percent_of_the_atoms": 0.092}, "series": ["Defects on Mg's site in MgO, at a charge of +2, as scatterers of heat", "Ge on Mg's site in MgO, at each charge, as a scatterer of heat", "Ge on Mg's site in different crystals, at a charge of +2, as a scatterer of heat"], "method": {"programs": "VASP 6.6.1 for the forces, phono3py 4.13 for three-phonon scattering and the Boltzmann equation, FourPhonon 1.3 for four-phonon scattering, and our own scripts for the sum over the three lowest branches, isotope scattering (by Tamura's formula), relaxations, force constants and T-matrix", "steps": ["The defect's spin and starting structure were taken from a separate search of ours in VASP, among several structures. By that search's energies in r²SCAN, set against HSE06's band edges, this is its stable charge for Fermi levels from 0 to 4.02 eV above the valence-band top, in a gap of 6.54 eV.", "It was relaxed in r²SCAN in supercells of 64 and 216 sites, and from r²SCAN's structure in HSE06 and in PBEsol in 64, each at that method's own lattice constants, in a uniform background charge. Since one k-point can distort a defect in the small supercell, r²SCAN relaxed it there with 4 symmetric ones, and the force that one alone then leaves was taken out of the other two methods' relaxations. Its distances and stretching constants are given for the large supercell in r²SCAN, and for the small one in the other two.", "In each of those, force constants were calculated for the guest and its first neighbours, and for any far-moved or spin-bearing atoms and their neighbours, by moves of ±0.02 Å, with symmetry used for equivalent atoms. In r²SCAN's small supercell that was done for the nearest 19 atoms, out to about the second neighbours, and every method takes the outer ones' part from there. HSE06 and PBEsol take the change from the small supercell to the large one from r²SCAN. Further out, to about 8 Å, the change in the force constants comes from the defect's strain and the pure crystal's third-order constants.", "Each phonon's rate of scattering is the T-matrix's, which holds to all orders for one defect in an endless crystal (after Mingo and others, 2010). It's averaged over the defect's orientations, multiplied by the concentration, and added to the phonon's other rates. A rate that is given for a frequency is a weighted mean over the phonons within about 12% of it, each scaled to it as the fourth power (or within about 20% and as the square, for the pure crystal's). So near a sharp resonance it can be far from the rate at that very frequency. Mass and bonds interfere, so their separate parts don't add up to the whole. A resonance here is a frequency at which one scattering channel's phase shift rises through an odd multiple of π/2, where that channel scatters as strongly as it can. It may be sharp or very broad, and is counted only if the shift goes on by at least 0.1π before it falls back. The shifts are found with the crystal's spectrum smoothed over about 0.2% of its highest frequency, so a resonance that needs a sharper feature of that spectrum, such as a flat band's edge, isn't counted. In 200 tests on coarser grids of frequencies and wavevectors, 96% gave the same result within 3%. In the others the lowest resonance moved by up to 60%, or was found on only one grid.", "The pure crystal was relaxed in each method, at 0 K and with no thermal expansion. HSE06's was relaxed in r²SCAN with the hybrid's change in the forces and stress added, as found in a supercell of 64 atoms.", "Its harmonic force constants come from moving each atom by ±0.02 Å, in r²SCAN in a supercell of 216 atoms. HSE06's and PBEsol's are those, plus the method's own difference from r²SCAN in 64 atoms. Each supercell has one k-point, away from Γ, and a cutoff of 420 eV. The dipoles' long-range part has VASP's Born charges in PBEsol, and the electronic permittivity in r²SCAN from our DFT code. It's multiplied by 1.01 in HSE06 and 0.92 in PBEsol, as fitted to their distant force constants.", "Its third- and fourth-order constants were fitted to the forces in small, randomly shaken supercells, in r²SCAN and in PBEsol. HSE06 has no fit of its own. It takes r²SCAN's, with the third order multiplied by 0.98, the ratio of the two methods' cubic forces in one shaken supercell.", "The conductivity is the lattice's alone, with three-phonon, four-phonon and natural isotope scattering, and is a mean over directions unless one is named. Relaxation times were summed over a mesh of 29,791 wavevectors, except in the three lowest branches, which our own script summed over 6,000 distinct ones that crowd towards Γ. There the three- and four-phonon rates are interpolated, with the three-phonon ones near Γ calculated on meshes two and four times as fine. For longer waves than were calculated, both are taken to fall as the square of the frequency. What the full solution of the Boltzmann equation adds to the relaxation times' result was taken from a mesh of 9,261 wavevectors, and the tunnelling between branches was added."], "known_error": "This method missed our pass mark against measurements at 300 K. For 11 impurities that give few free carriers, r²SCAN's added thermal resistivity is typically off by a factor of 1.6, either way, where the mark was 1.5. The worst three are off by 2.5 to 3, and the conductivity itself typically by 22%. Of 21 pairs of their samples that differ clearly, 15 are in the right order. A twelfth impurity gave no result. No oxide is in that check. It's much worse for dopants that give free carriers. For five in Si, 3C-SiC and GaN, the measured added resistivity is typically four times r²SCAN's, and can be far more, probably because the carriers' own scattering is left out. So these values aren't those of a crystal with that many free carriers. The change in the force constants is cut off beyond the nearest atoms, in every method alike. Against r²SCAN's own forces for a frozen sound wave, on ten dopants, that put the bonds' part of the scattering off by about 10% in the middle of the acoustic band, and by a typical factor of 1.5 (2.7 at worst) at the lowest frequencies tested, either way. Against published calculations of 12 defects, r²SCAN's added resistivity is within 40% for nine. For three shallow dopants it's about two to four times smaller than theirs, which we haven't explained."}, "results": {"r²SCAN": {"mean_conductivity_at_300_K_without_free_carriers_W_per_m_K": {"pure": 50.4, "1e17 per cm³": 50.3, "1e18 per cm³": 50.2, "1e19 per cm³": 48.7, "1e20 per cm³": 39.1, "1e21 per cm³": 19.3}, "defects_per_cm3_that_lower_it_by": {"a tenth": 3.5e+19, "half": 4.9e+20}, "with_1e20_defects_per_cm3": {"fall_at_300_K_percent": 22, "added_thermal_resistivity_at_300_K_m_K_per_kW": 5.7, "conductivity_at_300_K_with_part_of_the_scattering_W_per_m_K": {"the change of mass alone": 42.2, "the change of the bonds alone": 43.2}, "other_conductivities_W_per_m_K": {"at 200 K": {"pure": 81.8, "with_defects": 56.4}, "at 400 K": {"pure": 36.0, "with_defects": 30.0}, "at 600 K": {"pure": 22.3, "with_defects": 19.9}, "with boundaries that limit free paths to 20 nm, at 300 K": {"pure": 19.7, "with_defects": 16.7}, "with boundaries that limit free paths to 100 nm, at 300 K": {"pure": 32.9, "with_defects": 25.7}, "with boundaries that limit free paths to 1000 nm, at 300 K": {"pure": 44.2, "with_defects": 33.7}}, "below_which_half_of_the_heat_is_carried_by_relaxation_times_at_300_K": {"frequency_THz": {"pure": 6.9}, "free_path_nm": {"pure": 33}}, "mean_scattering_rates_of_phonons_at_300_K_per_ns": {"2 THz": {"by_the_defects": 0.51, "by_their_mass_alone": 0.45, "by_their_bonds_alone": 0.16, "in_the_pure_crystal": 55}, "3 THz": {"by_the_defects": 3.1, "by_their_mass_alone": 3.5, "by_their_bonds_alone": 0.72, "in_the_pure_crystal": 140}, "4 THz": {"by_the_defects": 16, "by_their_mass_alone": 24, "by_their_bonds_alone": 2.0, "in_the_pure_crystal": 300}, "6 THz": {"by_the_defects": 160, "by_their_mass_alone": 170, "by_their_bonds_alone": 31, "in_the_pure_crystal": 330}, "8 THz": {"by_the_defects": 110, "by_their_mass_alone": 35, "by_their_bonds_alone": 90, "in_the_pure_crystal": 370}, "12 THz": {"by_the_defects": 130, "by_their_mass_alone": 19, "by_their_bonds_alone": 140, "in_the_pure_crystal": 540}}}, "lowest_resonance": {"frequency_THz": 11}, "the_guest's_neighbours": [{"to": "6 O", "stretching_constant_eV_per_Å2": 5.3}], "Mg's_neighbours_in_the_pure_crystal": [{"to": "6 O", "distance_Å": 2.1, "stretching_constant_eV_per_Å2": 1.4}], "principal_stiffnesses_against_moving_that_atom_alone_eV_per_Å2": {"Ge": [27.5, 27.5, 27.5], "Mg in the pure crystal": [12.3, 12.3, 12.3]}}, "HSE06": {"mean_conductivity_at_300_K_without_free_carriers_W_per_m_K": {"pure": 51.2, "1e17 per cm³": 51.2, "1e18 per cm³": 51.0, "1e19 per cm³": 49.6, "1e20 per cm³": 39.8, "1e21 per cm³": 19.5}, "defects_per_cm3_that_lower_it_by": {"a tenth": 3.5e+19, "half": 4.9e+20}, "with_1e20_defects_per_cm3": {"fall_at_300_K_percent": 22, "added_thermal_resistivity_at_300_K_m_K_per_kW": 5.6, "conductivity_at_300_K_with_part_of_the_scattering_W_per_m_K": {"the change of mass alone": 43.0, "the change of the bonds alone": 43.8}, "other_conductivities_W_per_m_K": {"at 200 K": {"pure": 83.3, "with_defects": 57.3}, "at 400 K": {"pure": 36.7, "with_defects": 30.5}, "at 600 K": {"pure": 22.6, "with_defects": 20.2}, "with boundaries that limit free paths to 20 nm, at 300 K": {"pure": 19.8, "with_defects": 16.8}, "with boundaries that limit free paths to 100 nm, at 300 K": {"pure": 33.2, "with_defects": 25.9}, "with boundaries that limit free paths to 1000 nm, at 300 K": {"pure": 44.8, "with_defects": 34.1}}, "below_which_half_of_the_heat_is_carried_by_relaxation_times_at_300_K": {"frequency_THz": {"pure": 6.8}, "free_path_nm": {"pure": 34}}, "mean_scattering_rates_of_phonons_at_300_K_per_ns": {"2 THz": {"by_the_defects": 0.57, "by_their_mass_alone": 0.46, "by_their_bonds_alone": 0.21, "in_the_pure_crystal": 53}, "3 THz": {"by_the_defects": 3.4, "by_their_mass_alone": 3.6, "by_their_bonds_alone": 0.94, "in_the_pure_crystal": 130}, "4 THz": {"by_the_defects": 17, "by_their_mass_alone": 24, "by_their_bonds_alone": 2.5, "in_the_pure_crystal": 290}, "6 THz": {"by_the_defects": 170, "by_their_mass_alone": 160, "by_their_bonds_alone": 35, "in_the_pure_crystal": 330}, "8 THz": {"by_the_defects": 110, "by_their_mass_alone": 34, "by_their_bonds_alone": 89, "in_the_pure_crystal": 370}, "12 THz": {"by_the_defects": 140, "by_their_mass_alone": 19, "by_their_bonds_alone": 140, "in_the_pure_crystal": 540}}}, "lowest_resonance": {"frequency_THz": 11}, "the_guest's_neighbours": [{"to": "6 O"}], "Mg's_neighbours_in_the_pure_crystal": [{"to": "6 O", "distance_Å": 2.1, "stretching_constant_eV_per_Å2": 1.3}], "principal_stiffnesses_against_moving_that_atom_alone_eV_per_Å2": {"Ge": [27.5, 27.5, 27.5], "Mg in the pure crystal": [12.3, 12.3, 12.3]}}, "PBEsol": {"mean_conductivity_at_300_K_without_free_carriers_W_per_m_K": {"pure": 50.5, "1e17 per cm³": 50.5, "1e18 per cm³": 50.4, "1e19 per cm³": 48.8, "1e20 per cm³": 38.7, "1e21 per cm³": 18.6}, "defects_per_cm3_that_lower_it_by": {"a tenth": 3.3e+19, "half": 4.5e+20}, "with_1e20_defects_per_cm3": {"fall_at_300_K_percent": 23, "added_thermal_resistivity_at_300_K_m_K_per_kW": 6.1, "conductivity_at_300_K_with_part_of_the_scattering_W_per_m_K": {"the change of mass alone": 42.3, "the change of the bonds alone": 43.0}, "other_conductivities_W_per_m_K": {"at 200 K": {"pure": 81.1, "with_defects": 54.9}, "at 400 K": {"pure": 36.2, "with_defects": 29.8}, "at 600 K": {"pure": 22.3, "with_defects": 19.8}, "with boundaries that limit free paths to 20 nm, at 300 K": {"pure": 20.0, "with_defects": 16.8}, "with boundaries that limit free paths to 100 nm, at 300 K": {"pure": 33.5, "with_defects": 25.9}, "with boundaries that limit free paths to 1000 nm, at 300 K": {"pure": 44.8, "with_defects": 33.7}}, "below_which_half_of_the_heat_is_carried_by_relaxation_times_at_300_K": {"frequency_THz": {"pure": 6.9}, "free_path_nm": {"pure": 30}}, "mean_scattering_rates_of_phonons_at_300_K_per_ns": {"2 THz": {"by_the_defects": 0.58, "by_their_mass_alone": 0.51, "by_their_bonds_alone": 0.17, "in_the_pure_crystal": 55}, "3 THz": {"by_the_defects": 3.6, "by_their_mass_alone": 4.0, "by_their_bonds_alone": 0.76, "in_the_pure_crystal": 150}, "4 THz": {"by_the_defects": 19, "by_their_mass_alone": 28, "by_their_bonds_alone": 2.1, "in_the_pure_crystal": 290}, "6 THz": {"by_the_defects": 160, "by_their_mass_alone": 150, "by_their_bonds_alone": 30, "in_the_pure_crystal": 310}, "8 THz": {"by_the_defects": 100, "by_their_mass_alone": 31, "by_their_bonds_alone": 82, "in_the_pure_crystal": 350}, "12 THz": {"by_the_defects": 140, "by_their_mass_alone": 18, "by_their_bonds_alone": 150, "in_the_pure_crystal": 550}}}, "lowest_resonance": {"frequency_THz": 11}, "the_guest's_neighbours": [{"to": "6 O"}], "Mg's_neighbours_in_the_pure_crystal": [{"to": "6 O", "distance_Å": 2.1, "stretching_constant_eV_per_Å2": 1.3}], "principal_stiffnesses_against_moving_that_atom_alone_eV_per_Å2": {"Ge": [25.5, 25.5, 25.5], "Mg in the pure crystal": [11.8, 11.8, 11.8]}}}, "structure": {"host": {"cell_in_Å": {"r²SCAN": {"a": 4.193}, "HSE06": {"a": 4.197}, "PBEsol": {"a": 4.208}}, "sites_in_r²SCAN": [["Mg", "4a", 0.0, 0.0, 0.0], ["O", "4b", 0.5, 0.5, 0.5]], "starting_structure": "a measured one from the Crystallography Open Database"}, "the_guest's_place_in_r²SCAN_as_fractions_of_the_cell": [0.0, 0.0, 0.0], "nearby_atoms_in_r²SCAN_in_Å_from_the_guest_with_x_along_a_and_y_in_the_plane_of_a_and_b": [["Ge", 0.0, 0.0, 0.0], ["O", 0.0, 0.0, 1.94], ["O", 0.0, 1.94, 0.0], ["O", -1.94, 0.0, 0.0], ["O", 1.94, 0.0, 0.0], ["O", 0.0, -1.94, 0.0], ["O", 0.0, 0.0, -1.94], ["Mg", 2.13, 2.13, 0.0], ["Mg", -2.13, -2.13, 0.0], ["Mg", -2.13, 0.0, -2.13], ["Mg", 0.0, 2.13, -2.13], ["Mg", 2.13, 0.0, 2.13], ["Mg", 0.0, -2.13, 2.13], ["Mg", 2.13, -2.13, 0.0], ["Mg", 0.0, -2.13, -2.13], ["Mg", 2.13, 0.0, -2.13], ["Mg", -2.13, 2.13, 0.0], ["Mg", -2.13, 0.0, 2.13], ["Mg", 0.0, 2.13, 2.13]]}, "notes": {"on all the methods": ["These values are for this defect alone, spread at random, with no clusters or precipitates. The higher concentrations may be far more than the crystal can dissolve.", "A charged defect comes with free carriers or with other defects that balance its charge, and their own scattering is left out, as is any heat that carriers conduct. For a shallow dopant, the free carriers can scatter more than the dopant does.", "The charge's pull on the ions is included only within the supercell. In 16 tests in r²SCAN, carrying it on to 11 Å by Coulomb's law typically raised the added resistivity by about 10% (from −4 to +21%), so it's probably a little low here, unless other charges screen that pull. The rates at the lowest frequencies typically rose by half, and at most nearly threefold, while some others fell. In 56 more tests it moved the lowest resonance by over 10% in about a tenth, and at most by a factor of two.", "Spin–orbit coupling is left out.", "In r²SCAN, the added resistivity at 1e20 per cm³ changes by 0.78% without the finest mesh of wavevectors, by relaxation times, and by 1.4% if the second neighbours' own force constants come from the strain alone.", "The pure crystal's own force constants and scattering rates were calculated once beforehand, in 138 core-hours, which the runs below leave out.", "VASP prints its BRMIX warning once in a charged cell's first, rough run, since that starts from neutral atoms' density. That one is harmless."]}, "run_times": ["r²SCAN relaxation in VASP, 2 runs (64 to 216 atoms): 301 to 1,414 s each on 32 vCPUs (AMD EPYC).", "r²SCAN relaxation in VASP (64 atoms): 49 s on 16 vCPUs (AMD EPYC).", "r²SCAN force constants in VASP (64 atoms): 445 s on 16 vCPUs (AMD EPYC).", "the change in the force constants, and the supercell's stability, 4 runs: 2 s each on 4 vCPUs (AMD EPYC).", "r²SCAN force constants in VASP (216 atoms): 2,344 s on 32 vCPUs (AMD EPYC).", "the T-matrix, and the Boltzmann equation in phono3py, 3 runs: 314 to 429 s each on 16 vCPUs (AMD EPYC, Intel Xeon).", "the scattering's phase shifts, for any resonances, 3 runs: 50 to 86 s each on 16 vCPUs (AMD EPYC).", "HSE06 relaxation in VASP (64 atoms): 182 s on 16 vCPUs (Intel Xeon).", "HSE06 force constants in VASP (64 atoms): 890 s on 16 vCPUs (AMD EPYC).", "PBEsol relaxation in VASP (64 atoms): 38 s on 16 vCPUs (AMD EPYC).", "PBEsol force constants in VASP (64 atoms): 175 s on 16 vCPUs (AMD EPYC)."]}